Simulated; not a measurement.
{"material": "CoAl(110) on Al₂SiO₅(101) (andalusite structure)", "family": "metal films on ceramics with which they would react", "design": {"metal": "CoAl(110)", "substrate": "Al2SiO5(101)"}, "interface": "CoAl(110) on Al₂SiO₅(101) (andalusite structure)", "metal_structure": "caesium chloride", "model": "A clean film on a clean face, at 0 K. It is strained to a common cell with at least six of its atoms to a layer, and never to a smaller one or a multiple of that, even where the two lattices match, so it usually meets the face at many different sites. The work of adhesion is the work to part them, or twice the metal's surface energy if that is less. The contact angle follows from it by the Young–Dupré equation.", "method": "r²SCAN+rVV10 with PAW at 450 eV, in the DFT code. The learned potential PET-MAD searched for the face's reconstruction and the film's placing, and DFT relaxed the lowest that it found, with the ceramic's lower half held and the film's outer layers rigid. There is no dipole correction. Each material's crystal and surface energy, and an insulator's band edges, were calculated once beforehand, and aren't among this design's timed runs.", "check_against_measurements": {"summary": "This method failed its check. On 45 pairs that would react, changes in the work of adhesion were 1.3 J/m² from those of liquid drops, mostly read at second hand, where 0.45 was allowed and predicting none gives 0.94. Under half of the large changes had the right sign. The drops' works were divided by 0.78, for temperature. A real drop lies on the products of its reaction, while this film lies on the unreacted crystal. The angle was not scored, and the height and any barrier are unchecked.", "properties": {}}, "warnings": ["To fit the cell, the film is strained by over 7% in one direction, far more than a thick film would hold. The work to part is that strained film's, while the metal's surface energy, which sets the contact angle and caps the work of adhesion, is the unstrained one.", "The film is perfectly ordered, and none of its elements is let gather at a face. Its contact angle is only formal."], "work_of_adhesion_J_per_m2": 0.97, "work_to_part_J_per_m2": 0.97, "work_to_part_before_sides_relax_J_per_m2": 2.45, "work_to_part_by_PET_MAD_J_per_m2": 0.65, "given_back_as_sides_relax_J_per_m2": {"film": 0.11, "ceramic": 1.37}, "contact_angle_degrees": 130, "metal_surface_energy_J_per_m2": 2.67, "ceramic_surface_energy_mean_of_both_faces_J_per_m2": 1.45, "first_layer_above_highest_ceramic_atom_angstrom": 1.57, "first_layer_to_nearest_ceramic_atom": {"Al–O": {"least_angstrom": 1.86, "mean_angstrom": 2.54, "film_atoms": 7, "film_atoms_near_the_least": 4, "near_means_within_angstrom": 0.35}, "Al–Si": {"least_angstrom": 2.97, "mean_angstrom": 3.6, "film_atoms": 7, "film_atoms_near_the_least": 4, "near_means_within_angstrom": 0.35}, "Al–Al": {"least_angstrom": 2.95, "mean_angstrom": 3.09, "film_atoms": 7, "film_atoms_near_the_least": 6, "near_means_within_angstrom": 0.35}, "Co–O": {"least_angstrom": 2.12, "mean_angstrom": 2.82, "film_atoms": 7, "film_atoms_near_the_least": 2, "near_means_within_angstrom": 0.35}, "Co–Si": {"least_angstrom": 3.07, "mean_angstrom": 3.79, "film_atoms": 7, "film_atoms_near_the_least": 3, "near_means_within_angstrom": 0.35}, "Co–Al": {"least_angstrom": 2.72, "mean_angstrom": 3.32, "film_atoms": 7, "film_atoms_near_the_least": 4, "near_means_within_angstrom": 0.35}}, "in_the_top_angstrom_of_a_cell_of_the_bare_face": "4 O, 2 Si and 2 Al", "area_angstrom2": 75.2, "film_principal_strains": [0.0474, -0.0862], "angle_as_laid_between_film_shortest_in_plane_bond_and_face_shortest_repeat_degrees": 16.9, "k_mesh": [3, 3, 1], "electron_barrier_with_HSE06_edges_eV": 2.73, "ceramic_HSE06_gap_on_its_mesh_eV": 6.85, "barrier_range_over_the_middle_atoms_eV": 0.66, "barrier_definition": "The bulk's HSE06 conduction edge, lined up on the electrostatic potential at the slab's middle atoms, less the slab's r²SCAN+rVV10 Fermi level. The range is the span of those atoms' line-ups. That span is between single sites of a thin, relaxed slab, and isn't the mean's error. In 173 test designs the innermost atoms alone moved the mean by at most about 0.25 eV.", "bulk_HSE06_and_r2SCAN_edges_seconds_on_16_CPUs": 148, "crystals": ["Al₂SiO₅ is indexed in Pnnm, with a = 7.768 Å, b = 7.879 Å, c = 5.551 Å, as DFT relaxed it. It started from the Crystallography Open Database's entry 2101671, which PET-MAD relaxed first.", "CoAl is indexed in Pm-3m, with a = 2.818 Å, as DFT relaxed it. It started from the Materials Project's entry mp-284, which PET-MAD relaxed first."], "structure_relaxed_by_PET_MAD": {"cell_angstrom": [[0.0, 7.879, 0.0], [-9.548, 0.0, 0.0], [0.0, 0.0, 27.338]], "elements": ["O", "O", "O", "O", "Si", "Si", "Al", "Al", "Al", "Al", "O", "O", "O", "O", "O", "O", "O", "O", "O", "O", "O", "O", "Al", "Al", "Al", "Al", "Si", "Si", "O", "O", "O", "O", "O", "O", "O", "O", "Si", "Si", "Al", "Al", "Al", "Al", "O", "O", "O", "O", "O", "O", "O", "O", "O", "O", "O", "O", "Al", "Al", "Al", "Al", "Si", "Si", "O", "O", "O", "O", "Al", "Al", "Al", "Al", "Al", "Al", "Al", "Co", "Co", "Co", "Co", "Co", "Co", "Co", "Al", "Al", "Al", "Al", "Al", "Al", "Al", "Co", "Co", "Co", "Co", "Co", "Co", "Co", "Al", "Al", "Al", "Al", "Al", "Al", "Al", "Co", "Co", "Co", "Co", "Co", "Co", "Co", "Al", "Al", "Al", "Al", "Al", "Al", "Al", "Co", "Co", "Co", "Co", "Co", "Co", "Co"], "positions_angstrom": [[-2.531, 2.836, 5.5], [-7.305, 1.103, 5.501], [-9.317, 2.972, 5.743], [-4.543, 0.967, 5.743], [-8.151, 2.102, 6.405], [-3.377, 1.837, 6.405], [-6.015, 0.348, 6.413], [-1.241, 3.59, 6.412], [-2.513, 6.768, 7.293], [-7.286, 5.05, 7.292], [-7.08, 3.266, 6.986], [-2.306, 0.673, 6.986], [-6.903, 6.795, 7.153], [-2.129, 5.022, 7.153], [-4.192, 6.745, 7.666], [-8.966, 5.073, 7.666], [-8.707, 1.139, 7.701], [-3.933, 2.8, 7.701], [-6.07, 1.129, 8.038], [-1.296, 2.809, 8.038], [-5.854, 4.717, 8.269], [-1.08, 7.101, 8.269], [-5.653, 2.854, 8.237], [-0.879, 1.085, 8.238], [-7.319, 0.048, 8.715], [-2.545, 3.891, 8.714], [-4.902, 5.906, 8.825], [-0.128, 5.912, 8.825], [-3.765, 5.032, 9.601], [-8.539, 6.787, 9.601], [-5.779, 6.835, 9.797], [-1.005, 4.984, 9.798], [-0.822, 1.065, 10.096], [-5.603, 2.896, 10.119], [-2.84, 2.834, 10.302], [-7.623, 1.13, 10.29], [-1.689, 2.0, 11.113], [-6.502, 1.98, 11.133], [-8.928, 7.918, 11.072], [-4.157, 3.908, 11.11], [-0.936, 4.997, 11.599], [-5.75, 6.803, 11.598], [-0.767, 3.144, 11.793], [-5.596, 0.803, 11.782], [-5.401, 5.02, 11.896], [-0.62, 6.785, 11.797], [-7.51, 6.88, 12.049], [-2.704, 4.939, 12.033], [-2.357, 1.071, 12.308], [-7.122, 2.886, 12.37], [-9.206, 1.07, 12.582], [-4.41, 2.859, 12.644], [-9.02, 4.711, 12.743], [-4.222, 7.118, 12.602], [-8.871, 2.806, 12.982], [-4.128, 1.086, 12.871], [-0.988, 7.908, 13.246], [-5.689, 3.937, 13.402], [-3.321, 5.908, 13.162], [-8.171, 5.992, 13.227], [-6.915, 5.377, 14.088], [-2.113, 6.65, 13.94], [-9.13, 6.87, 14.231], [-4.149, 5.055, 14.272], [-7.487, 12.437, 15.743], [-6.268, 9.109, 15.619], [-14.367, 13.624, 15.864], [-10.287, 11.404, 15.73], [-8.907, 8.053, 15.689], [-13.036, 10.176, 15.692], [-11.668, 14.763, 15.78], [-9.506, 13.617, 15.981], [-8.29, 10.279, 15.832], [-6.836, 14.746, 15.978], [-12.404, 12.358, 15.944], [-10.954, 9.155, 15.899], [-5.548, 11.248, 16.03], [-13.763, 8.048, 15.913], [-8.231, 14.174, 17.866], [-6.92, 10.768, 17.863], [-5.52, 7.43, 17.866], [-10.976, 13.05, 17.826], [-9.606, 9.688, 17.833], [-13.692, 11.903, 17.882], [-12.338, 8.566, 17.837], [-8.933, 11.937, 17.875], [-7.573, 8.539, 17.845], [-6.193, 13.022, 17.868], [-11.644, 10.81, 17.882], [-10.286, 7.434, 17.846], [-14.397, 9.664, 17.905], [-13.013, 14.184, 17.845], [-7.564, 12.485, 19.846], [-6.2, 9.108, 19.846], [-14.383, 13.61, 19.846], [-10.291, 11.359, 19.846], [-8.928, 7.983, 19.846], [-13.019, 10.234, 19.846], [-11.655, 14.736, 19.846], [-9.61, 13.61, 19.846], [-8.246, 10.234, 19.846], [-6.882, 14.736, 19.846], [-12.337, 12.485, 19.846], [-10.973, 9.108, 19.846], [-5.518, 11.359, 19.846], [-13.701, 7.983, 19.846], [-8.246, 14.173, 21.838], [-6.882, 10.797, 21.838], [-5.518, 7.42, 21.838], [-10.973, 13.048, 21.838], [-9.609, 9.671, 21.838], [-13.701, 11.922, 21.838], [-12.337, 8.545, 21.838], [-8.928, 11.922, 21.838], [-7.564, 8.545, 21.838], [-6.2, 13.048, 21.838], [-11.655, 10.796, 21.838], [-10.291, 7.42, 21.838], [-14.383, 9.671, 21.838], [-13.019, 14.173, 21.838]]}, "structure_relaxed_by_DFT": {"cell_angstrom": [[0.0, 7.879, 0.0], [-9.548, 0.0, 0.0], [0.0, 0.0, 27.338]], "elements": ["O", "O", "O", "O", "Si", "Si", "Al", "Al", "Al", "Al", "O", "O", "O", "O", "O", "O", "O", "O", "O", "O", "O", "O", "Al", "Al", "Al", "Al", "Si", "Si", "O", "O", "O", "O", "O", "O", "O", "O", "Si", "Si", "Al", "Al", "Al", "Al", "O", "O", "O", "O", "O", "O", "O", "O", "O", "O", "O", "O", "Al", "Al", "Al", "Al", "Si", "Si", "O", "O", "O", "O", "Al", "Al", "Al", "Al", "Al", "Al", "Al", "Co", "Co", "Co", "Co", "Co", "Co", "Co", "Al", "Al", "Al", "Al", "Al", "Al", "Al", "Co", "Co", "Co", "Co", "Co", "Co", "Co", "Al", "Al", "Al", "Al", "Al", "Al", "Al", "Co", "Co", "Co", "Co", "Co", "Co", "Co", "Al", "Al", "Al", "Al", "Al", "Al", "Al", "Co", "Co", "Co", "Co", "Co", "Co", "Co"], "positions_angstrom": [[-2.531, 2.836, 5.5], [-7.305, 1.103, 5.501], [-9.317, 2.972, 5.743], [-4.543, 0.967, 5.743], [-8.151, 2.102, 6.405], [-3.377, 1.837, 6.405], [-6.015, 0.348, 6.413], [-1.241, 3.59, 6.412], [-2.513, 6.768, 7.293], [-7.286, 5.05, 7.292], [-7.08, 3.266, 6.986], [-2.306, 0.673, 6.986], [-6.903, 6.795, 7.153], [-2.129, 5.022, 7.153], [-4.192, 6.745, 7.666], [-8.966, 5.073, 7.666], [-8.707, 1.139, 7.701], [-3.933, 2.8, 7.701], [-6.07, 1.129, 8.038], [-1.296, 2.809, 8.038], [-5.854, 4.717, 8.269], [-1.08, 7.101, 8.269], [-5.653, 2.854, 8.237], [-0.879, 1.085, 8.238], [-7.319, 0.048, 8.715], [-2.545, 3.891, 8.714], [-4.902, 5.906, 8.825], [-0.128, 5.912, 8.825], [-3.765, 5.032, 9.601], [-8.539, 6.787, 9.601], [-5.779, 6.835, 9.797], [-1.005, 4.984, 9.798], [-0.833, 1.058, 10.079], [-5.598, 2.875, 10.106], [-2.848, 2.824, 10.284], [-7.623, 1.122, 10.274], [-1.699, 1.99, 11.106], [-6.503, 1.969, 11.133], [-8.921, 7.908, 11.07], [-4.157, 3.893, 11.114], [-0.939, 4.981, 11.598], [-5.748, 6.8, 11.596], [-0.763, 3.133, 11.767], [-5.624, 0.794, 11.82], [-5.404, 5.017, 11.872], [-0.62, 6.772, 11.775], [-7.516, 6.868, 12.028], [-2.704, 4.9, 12.024], [-2.362, 1.07, 12.305], [-7.152, 2.901, 12.323], [-9.218, 1.061, 12.555], [-4.433, 2.844, 12.634], [-9.04, 4.706, 12.731], [-4.179, 7.106, 12.508], [-8.88, 2.79, 12.983], [-4.14, 1.066, 12.932], [-0.999, 7.885, 13.204], [-5.696, 3.957, 13.377], [-3.325, 5.895, 13.128], [-8.186, 5.988, 13.205], [-6.942, 5.35, 14.056], [-2.111, 6.624, 13.912], [-9.133, 6.877, 14.208], [-4.188, 5.064, 14.23], [-7.48, 12.472, 15.728], [-6.254, 9.144, 15.538], [-14.366, 13.661, 15.827], [-10.27, 11.434, 15.683], [-8.925, 8.07, 15.66], [-13.059, 10.202, 15.651], [-11.669, 14.796, 15.749], [-9.504, 13.642, 15.968], [-8.286, 10.291, 15.786], [-6.852, 14.798, 15.979], [-12.385, 12.384, 15.924], [-10.967, 9.187, 15.866], [-5.543, 11.286, 16.036], [-13.763, 8.066, 15.856], [-8.232, 14.215, 17.852], [-6.931, 10.8, 17.834], [-5.512, 7.479, 17.833], [-10.979, 13.088, 17.797], [-9.608, 9.723, 17.79], [-13.691, 11.948, 17.86], [-12.346, 8.604, 17.796], [-8.937, 11.975, 17.85], [-7.577, 8.575, 17.829], [-6.19, 13.068, 17.854], [-11.648, 10.848, 17.858], [-10.296, 7.471, 17.83], [-14.396, 9.709, 17.896], [-13.016, 14.222, 17.829], [-7.566, 12.522, 19.84], [-6.202, 9.146, 19.84], [-14.386, 13.648, 19.84], [-10.294, 11.397, 19.84], [-8.93, 8.02, 19.84], [-13.022, 10.271, 19.84], [-11.658, 14.774, 19.84], [-9.612, 13.648, 19.84], [-8.248, 10.271, 19.84], [-6.884, 14.774, 19.84], [-12.34, 12.522, 19.84], [-10.976, 9.146, 19.84], [-5.52, 11.397, 19.84], [-13.704, 8.02, 19.84], [-8.248, 14.211, 21.832], [-6.884, 10.834, 21.832], [-5.52, 7.457, 21.832], [-10.976, 13.085, 21.832], [-9.612, 9.708, 21.832], [-13.704, 11.96, 21.832], [-12.34, 8.583, 21.832], [-8.93, 11.96, 21.832], [-7.566, 8.583, 21.832], [-6.202, 13.085, 21.832], [-11.658, 10.834, 21.832], [-10.294, 7.457, 21.832], [-14.386, 9.708, 21.832], [-13.022, 14.211, 21.832]]}, "notes_on_the_results": {"warnings": ["By PET-MAD's energies of known phases, these two would react, by 0.13 eV an atom. This is their contact before any new phase has grown."]}, "run_times": ["search of a film's placings with PET-MAD (120 atoms): 218 s on 16 vCPUs (AMD EPYC).", "r²SCAN+rVV10 relaxation of a slab, 5 runs (56 to 120 atoms): 73 to 321 s each on 16 vCPUs (Intel Xeon).", "r²SCAN+rVV10 levels of a slab (120 atoms): 52 s on 16 vCPUs (Intel Xeon)."]}